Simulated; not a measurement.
{"formula": "PaSiO4F", "space_group": "C2/m", "property": "band gap", "method": {"name": "HSE06, without phonons or spin–orbit coupling, but for the values that name the coupling", "program": "dft", "known_error": "In our three tests on gaps that end in an empty f level, HSE06 without spin–orbit coupling lay 0 to 1.1 eV above the measured optical gap."}, "notes": ["The change that spin–orbit coupling makes to the gap is from HSE06 made self-consistent with it.", "The remaining notes are on the crystal's structure and ground state.", "Few compounds of Pa have been made, so a missing competing phase is likelier than usual."], "structure": {"cell": {"a": 9.126, "b": 6.883, "c": 6.605, "beta": 107.45}, "sites": [["Pa", "4i", 0.2261, 0, 0.1407], ["Si", "4i", 0.3491, 0, 0.7194], ["O", "4i", 0.2571, 0, 0.4704], ["O", "4i", 0.4674, 0, 0.2406], ["O", "8j", 0.2, 0.3174, 0.1545], ["F", "4i", 0.0208, 0, 0.8281]], "relaxed_in": "r²SCAN", "starting_structure": "a calculated one from the Alexandria database"}, "values": {"band_gap_eV": 4.64, "gap_type": "direct", "valence_top_at": "Γ", "conduction_bottom_at": "Γ", "least_direct_gap_eV": 4.64, "band_gap_with_spin_orbit_eV": 4.53, "gap_type_with_spin_orbit": "indirect", "least_direct_gap_with_spin_orbit_eV": 4.56}, "ground_state": {"method": "r²SCAN", "program": "dft", "energy_above_hull_meV_per_atom": 19, "band_gap_eV": 3.18, "band_gap_with_spin_orbit_eV": 3.02, "magnetic_order": "none"}, "run_times": {"this_property": ["HSE06 single point with band energies, 2 runs (14 atoms): 14 s (18 k-points, bands at 1 k-point) and 1.8 min (30 k-points, bands at 8 k-points) on 16 vCPUs (Intel Xeon).", "HSE06+SOC single point with band energies (14 atoms, 18 k-points, bands at 1 k-point): 2.6 min on 16 vCPUs (Intel Xeon).", "Together these used 73 vCPU-minutes."]}}